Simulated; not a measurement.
{"formula": "Li2Sc2USe6", "space_group": "C2/m", "property": "Bader charges", "method": {"name": "r²SCAN, with Bader's analysis of the density", "program": "our DFT code", "known_error": "In our tests on over 100 crystals, our DFT code's and VASP's mean charges of an element differed by 0.01 e in the median, and by about 0.3 e at most, in perchlorates, where our DFT code's match a calculation with all the electrons."}, "notes": ["A Bader charge is not an oxidation state: in a salt it's usually smaller, and in an alloy it also counts how the atoms share the space.", "Our own script averages the atoms' charges, and gives any maximum of the density on a bond between two like atoms of a non-metal or metalloid to those atoms.", "The values leave out spin–orbit coupling.", "The remaining notes are on the crystal's structure and ground state.", "A partly filled 5f shell has several states in r²SCAN, and a calculation can end in one that is up to 0.1 eV per atom above the lowest, with another gap and another ranking of the magnetic orders.", "The ground state's moments on uranium are the spins alone, without the orbital moments that spin–orbit coupling brings. The real moments on uranium, and their order, may be quite different, or they may vanish.", "r²SCAN puts the filled 5f levels of uranium too high and the empty ones too low, so the real gap may be much wider than r²SCAN's.", "r²SCAN can choose the wrong magnetic order, or give one to a crystal that really has none."], "caution": "The crystal's structure or ground state is in some doubt; see the notes after the results.", "structure": {"cell": {"a": 6.822, "b": 11.926, "c": 6.826, "beta": 109.56}, "sites": [["Li", "4g", 0, 0.1678, 0], ["Sc", "4h", 0, 0.3332, 0.5], ["U", "2c", 0, 0, 0.5], ["Se", "4i", 0.2622, 0, 0.2586], ["Se", "8j", 0.2494, 0.1743, 0.7407]], "relaxed_in": "r²SCAN", "starting_structure": "a calculated one from the Alexandria database"}, "values": {"mean_charges_e": {"Li": 0.91, "Sc": 1.81, "U": 1.99, "Se": -1.24}, "mean_basin_volumes_Å3": {"Li": 4.0, "Sc": 10.8, "U": 20.3, "Se": 35.2}}, "ground_state": {"method": "r²SCAN", "program": "our DFT code", "energy_above_hull_meV_per_atom": 21, "magnetic_order": "antiferromagnetic"}, "notes_on_the_results": {"notes": ["The remaining notes are on the crystal's structure and ground state.", "In its magnetic order, a distortion strains the crystal by up to 0.3%, which is averaged out in the structure that is given."]}, "run_times": {"this_property": ["Our DFT code, r²SCAN single point with Bader charges (22 atoms, 90 k-points, spin-polarised): 15 min on 16 vCPUs (Intel Xeon)."]}}